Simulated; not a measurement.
{"material": "amorphous Sr₀.₇Sc₀.₃O₁.₁₅ on GaN", "family": "amorphous insulators on GaN and silicon carbide", "design": {"channel": "GaN", "host": "Sr", "guest": "Sc", "share": 0.3, "nitrogen": 0}, "what": "one periodic stack of amorphous Sr₀.₇Sc₀.₃O₁.₁₅ and GaN(0001), with two interfaces", "formula": "Ga120Sc16Sr37H18N120O70", "method": "Quenched from the melt with the learned potential PET-MAD, and partly relaxed in r²SCAN with the channel's inner planes held. The barriers use this stack's line-up, HSE06 edges for the channel, and dielectric-dependent PBE0 edges for the vibrating glass. The channel is two mirrored halves, whose backs are capped with hydrogen and face each other across a gap.", "check_against_measurements": {"summary": "Barriers for holes were compared with 18 photoemission values from three groups, mostly of simple oxides on GaN. A change of insulator within one group's values was 0.63 eV off, against 1.03 eV for predicting no change, but among the metal oxides alone it was hardly better than predicting no change. Barriers for electrons failed the same check (1.6 eV off, no better than no change), and oxynitrides, the interface's own dipole and the other properties are unchecked.", "properties": {"barrier for holes": {"bar": "missed, with an error in a change of 0.63 eV, where 0.5 was allowed and predicting no change gives 1.03", "least_change_taken_as_resolved": "0.65 eV"}}, "failed": {"barrier for electrons": "an error in a change of 1.63 eV, against a bar of 0.50 and 1.60 for predicting no change"}}, "known_limit": "Against 12 measured cases on GaN and SiC, ten of this method's conduction edges were within about 0.8 eV, as often high as low. MgO's was about 3 eV too low, and that of an oxide of Al and Ti 1.5 eV too high. So a change in the barrier for electrons between insulators was no better than predicting none.", "caveats": ["By our own rule, a cell is partly crystallised if its cations' strongest Bragg peak is over half a perfect crystal's. Glassy ones have 0.15 to 0.4 of it, and some lie between.", "The hybrid's gaps of these glasses can miss those of real films by about 2 eV either way. Silica's is 9.9 eV against a measured 8.9 (Afanas'ev and Stesmans, 2000), and MgO's barriers on GaN are 2.3 eV for holes and 0.1 for electrons, against a measured 1.2 and 2.8 (Supardan and colleagues, 2019)."], "quench_ps": 13.8, "partly_crystallised": false, "strongest_bragg_peak_of_the_cations": 0.292, "barriers_ev": {"electrons": 1.387, "holes": 0.263}, "r2scan_gap_at_one_k_point_ev": 1.786, "largest_force_left_ev_angstrom": 0.167, "structure_from_learned_potential": {"lattice_angstrom": [[9.567, 5.524, 0.0], [-9.567, 5.524, 0.0], [0.0, 0.0, 52.734]], "sites_fractional": [["Ga", 0.9967, 0.4928, 0.5349], ["Ga", 0.1678, 0.8308, 0.5359], ["Ga", 0.9927, 0.0165, 0.5327], ["Ga", 0.1716, 0.3406, 0.5334], ["Ga", 0.3437, 0.6706, 0.5345], ["Ga", 0.3311, 0.1603, 0.5338], ["Ga", 0.5023, 0.492, 0.532], ["Ga", 0.6693, 0.8326, 0.532], ["Ga", 0.5059, 0.0066, 0.5355], ["Ga", 0.6719, 0.3312, 0.5241], ["Ga", 0.8352, 0.6724, 0.5259], ["Ga", 0.8481, 0.1582, 0.5314], ["N", 0.1676, 0.6622, 0.5225], ["N", 0.3338, 0.9966, 0.5214], ["N", 0.1698, 0.1703, 0.5209], ["N", 0.3413, 0.5037, 0.5203], ["N", 0.504, 0.8392, 0.5211], ["N", 0.5002, 0.3251, 0.5195], ["N", 0.6642, 0.6619, 0.519], ["N", 0.8251, 0.9893, 0.5164], ["N", 0.6791, 0.1668, 0.5204], ["N", 0.8371, 0.5045, 0.5196], ["N", 0.0028, 0.8434, 0.5225], ["N", 0.0035, 0.334, 0.5198], ["Ga", 0.1676, 0.6662, 0.4845], ["Ga", 0.3337, 0.9994, 0.4841], ["Ga", 0.1673, 0.1678, 0.4835], ["Ga", 0.3335, 0.5009, 0.4833], ["Ga", 0.5001, 0.834, 0.4838], ["Ga", 0.4973, 0.3321, 0.482], ["Ga", 0.6646, 0.6666, 0.482], ["Ga", 0.8323, 0.9984, 0.4812], ["Ga", 0.6677, 0.1626, 0.4824], ["Ga", 0.8363, 0.5013, 0.4814], ["Ga", 0.0037, 0.8378, 0.4832], ["Ga", 0.0009, 0.3337, 0.4831], ["N", 0.0, 0.5, 0.4707], ["N", 0.1667, 0.8333, 0.4707], ["N", 0.0, 0.0, 0.4707], ["N", 0.1667, 0.3333, 0.4707], ["N", 0.3333, 0.6667, 0.4707], ["N", 0.3333, 0.1667, 0.4707], ["N", 0.5, 0.5, 0.4707], ["N", 0.6667, 0.8333, 0.4707], ["N", 0.5, 0.0, 0.4707], ["N", 0.6667, 0.3333, 0.4707], ["N", 0.8333, 0.6667, 0.4707], ["N", 0.8333, 0.1667, 0.4707], ["Ga", 0.0, 0.5, 0.4336], ["Ga", 0.1667, 0.8333, 0.4336], ["Ga", 0.0, 0.0, 0.4336], ["Ga", 0.1667, 0.3333, 0.4336], ["Ga", 0.3333, 0.6667, 0.4336], ["Ga", 0.3333, 0.1667, 0.4336], ["Ga", 0.5, 0.5, 0.4336], ["Ga", 0.6667, 0.8333, 0.4336], ["Ga", 0.5, 0.0, 0.4336], ["Ga", 0.6667, 0.3333, 0.4336], ["Ga", 0.8333, 0.6667, 0.4336], ["Ga", 0.8333, 0.1667, 0.4336], ["N", 0.1667, 0.6667, 0.4214], ["N", 0.3333, 1.0, 0.4214], ["N", 0.1667, 0.1667, 0.4214], ["N", 0.3333, 0.5, 0.4214], ["N", 0.5, 0.8333, 0.4214], ["N", 0.5, 0.3333, 0.4214], ["N", 0.6667, 0.6667, 0.4214], ["N", 0.8333, 1.0, 0.4214], ["N", 0.6667, 0.1667, 0.4214], ["N", 0.8333, 0.5, 0.4214], ["N", 0.0, 0.8333, 0.4214], ["N", 1.0, 0.3333, 0.4214], ["Ga", 0.1667, 0.6667, 0.3843], ["Ga", 0.3333, 1.0, 0.3843], ["Ga", 0.1667, 0.1667, 0.3843], ["Ga", 0.3333, 0.5, 0.3843], ["Ga", 0.5, 0.8333, 0.3843], ["Ga", 0.5, 0.3333, 0.3843], ["Ga", 0.6667, 0.6667, 0.3843], ["Ga", 0.8333, 1.0, 0.3843], ["Ga", 0.6667, 0.1667, 0.3843], ["Ga", 0.8333, 0.5, 0.3843], ["Ga", 0.0, 0.8333, 0.3843], ["Ga", 1.0, 0.3333, 0.3843], ["N", 0.0, 0.5, 0.3722], ["N", 0.1667, 0.8333, 0.3722], ["N", 0.0, 0.0, 0.3722], ["N", 0.1667, 0.3333, 0.3722], ["N", 0.3333, 0.6667, 0.3722], ["N", 0.3333, 0.1667, 0.3722], ["N", 0.5, 0.5, 0.3722], ["N", 0.6667, 0.8333, 0.3722], ["N", 0.5, 0.0, 0.3722], ["N", 0.6667, 0.3333, 0.3722], ["N", 0.8333, 0.6667, 0.3722], ["N", 0.8333, 0.1667, 0.3722], ["Ga", 0.0, 0.5, 0.3351], ["Ga", 0.1667, 0.8333, 0.3351], ["Ga", 0.0, 0.0, 0.3351], ["Ga", 0.1667, 0.3333, 0.3351], ["Ga", 0.3333, 0.6667, 0.3351], ["Ga", 0.3333, 0.1667, 0.3351], ["Ga", 0.5, 0.5, 0.3351], ["Ga", 0.6667, 0.8333, 0.3351], ["Ga", 0.5, 0.0, 0.3351], ["Ga", 0.6667, 0.3333, 0.3351], ["Ga", 0.8333, 0.6667, 0.3351], ["Ga", 0.8333, 0.1667, 0.3351], ["N", 0.1667, 0.6667, 0.3229], ["N", 0.3333, 1.0, 0.3229], ["N", 0.1667, 0.1667, 0.3229], ["N", 0.3333, 0.5, 0.3229], ["N", 0.5, 0.8333, 0.3229], ["N", 0.5, 0.3333, 0.3229], ["N", 0.6667, 0.6667, 0.3229], ["N", 0.8333, 1.0, 0.3229], ["N", 0.6667, 0.1667, 0.3229], ["N", 0.8333, 0.5, 0.3229], ["N", 0.0, 0.8333, 0.3229], ["N", 1.0, 0.3333, 0.3229], ["H", 0.3333, 1.0, 0.3036], ["H", 0.1667, 0.1667, 0.3036], ["H", 0.3333, 0.5, 0.3036], ["H", 0.5, 0.8333, 0.3036], ["H", 0.6667, 0.6667, 0.3036], ["H", 0.6667, 0.1667, 0.3036], ["H", 0.8333, 0.5, 0.3036], ["H", 0.0, 0.8333, 0.3036], ["H", 1.0, 0.3333, 0.3036], ["Ga", 0.0, 0.5023, 0.9977], ["Ga", 0.1731, 0.8537, 0.0026], ["Ga", 0.0192, 0.0067, 0.9982], ["Ga", 0.1433, 0.323, 0.9997], ["Ga", 0.3294, 0.6857, 0.9985], ["Ga", 0.3187, 0.1517, 0.0011], ["Ga", 0.4896, 0.4937, 0.9962], ["Ga", 0.6704, 0.8272, 0.0072], ["Ga", 0.4877, 0.978, 0.9995], ["Ga", 0.6613, 0.3273, 0.9965], ["Ga", 0.8316, 0.6612, 0.9978], ["Ga", 0.851, 0.1669, 0.0001], ["N", 0.161, 0.6745, 0.0119], ["N", 0.3445, 0.0052, 0.0148], ["N", 0.168, 0.1746, 0.0135], ["N", 0.3216, 0.5023, 0.0074], ["N", 0.5052, 0.8273, 0.0141], ["N", 0.4912, 0.3264, 0.0098], ["N", 0.6615, 0.6552, 0.0113], ["N", 0.8395, 0.994, 0.0114], ["N", 0.6663, 0.1552, 0.0074], ["N", 0.8278, 0.4935, 0.0105], ["N", 0.9916, 0.8285, 0.0122], ["N", 0.9943, 0.341, 0.0143], ["Ga", 0.1649, 0.6665, 0.0489], ["Ga", 0.3348, 0.0009, 0.0508], ["Ga", 0.1669, 0.1678, 0.0499], ["Ga", 0.3318, 0.5004, 0.0474], ["Ga", 0.499, 0.8327, 0.0507], ["Ga", 0.4992, 0.3324, 0.0479], ["Ga", 0.6664, 0.6623, 0.0493], ["Ga", 0.8363, 0.0012, 0.0497], ["Ga", 0.6666, 0.1657, 0.0476], ["Ga", 0.8333, 0.4988, 0.0479], ["Ga", 0.9978, 0.8321, 0.0491], ["Ga", 0.0001, 0.3355, 0.0501], ["N", 0.0, 0.5, 0.0614], ["N", 0.1667, 0.8333, 0.0614], ["N", 0.0, 0.0, 0.0614], ["N", 0.1667, 0.3333, 0.0614], ["N", 0.3333, 0.6667, 0.0614], ["N", 0.3333, 0.1667, 0.0614], ["N", 0.5, 0.5, 0.0614], ["N", 0.6667, 0.8333, 0.0614], ["N", 0.5, 0.0, 0.0614], ["N", 0.6667, 0.3333, 0.0614], ["N", 0.8333, 0.6667, 0.0614], ["N", 0.8333, 0.1667, 0.0614], ["Ga", 0.0, 0.5, 0.0985], ["Ga", 0.1667, 0.8333, 0.0985], ["Ga", 0.0, 0.0, 0.0985], ["Ga", 0.1667, 0.3333, 0.0985], ["Ga", 0.3333, 0.6667, 0.0985], ["Ga", 0.3333, 0.1667, 0.0985], ["Ga", 0.5, 0.5, 0.0985], ["Ga", 0.6667, 0.8333, 0.0985], ["Ga", 0.5, 0.0, 0.0985], ["Ga", 0.6667, 0.3333, 0.0985], ["Ga", 0.8333, 0.6667, 0.0985], ["Ga", 0.8333, 0.1667, 0.0985], ["N", 0.1667, 0.6667, 0.1106], ["N", 0.3333, 1.0, 0.1106], ["N", 0.1667, 0.1667, 0.1106], ["N", 0.3333, 0.5, 0.1106], ["N", 0.5, 0.8333, 0.1106], ["N", 0.5, 0.3333, 0.1106], ["N", 0.6667, 0.6667, 0.1106], ["N", 0.8333, 1.0, 0.1106], ["N", 0.6667, 0.1667, 0.1106], ["N", 0.8333, 0.5, 0.1106], ["N", 0.0, 0.8333, 0.1106], ["N", 1.0, 0.3333, 0.1106], ["Ga", 0.1667, 0.6667, 0.1478], ["Ga", 0.3333, 1.0, 0.1478], ["Ga", 0.1667, 0.1667, 0.1478], ["Ga", 0.3333, 0.5, 0.1478], ["Ga", 0.5, 0.8333, 0.1478], ["Ga", 0.5, 0.3333, 0.1478], ["Ga", 0.6667, 0.6667, 0.1478], ["Ga", 0.8333, 1.0, 0.1478], ["Ga", 0.6667, 0.1667, 0.1478], ["Ga", 0.8333, 0.5, 0.1478], ["Ga", 0.0, 0.8333, 0.1478], ["Ga", 1.0, 0.3333, 0.1478], ["N", 0.0, 0.5, 0.1599], ["N", 0.1667, 0.8333, 0.1599], ["N", 0.0, 0.0, 0.1599], ["N", 0.1667, 0.3333, 0.1599], ["N", 0.3333, 0.6667, 0.1599], ["N", 0.3333, 0.1667, 0.1599], ["N", 0.5, 0.5, 0.1599], ["N", 0.6667, 0.8333, 0.1599], ["N", 0.5, 0.0, 0.1599], ["N", 0.6667, 0.3333, 0.1599], ["N", 0.8333, 0.6667, 0.1599], ["N", 0.8333, 0.1667, 0.1599], ["Ga", 0.0, 0.5, 0.197], ["Ga", 0.1667, 0.8333, 0.197], ["Ga", 0.0, 0.0, 0.197], ["Ga", 0.1667, 0.3333, 0.197], ["Ga", 0.3333, 0.6667, 0.197], ["Ga", 0.3333, 0.1667, 0.197], ["Ga", 0.5, 0.5, 0.197], ["Ga", 0.6667, 0.8333, 0.197], ["Ga", 0.5, 0.0, 0.197], ["Ga", 0.6667, 0.3333, 0.197], ["Ga", 0.8333, 0.6667, 0.197], ["Ga", 0.8333, 0.1667, 0.197], ["N", 0.1667, 0.6667, 0.2091], ["N", 0.3333, 1.0, 0.2091], ["N", 0.1667, 0.1667, 0.2091], ["N", 0.3333, 0.5, 0.2091], ["N", 0.5, 0.8333, 0.2091], ["N", 0.5, 0.3333, 0.2091], ["N", 0.6667, 0.6667, 0.2091], ["N", 0.8333, 1.0, 0.2091], ["N", 0.6667, 0.1667, 0.2091], ["N", 0.8333, 0.5, 0.2091], ["N", 0.0, 0.8333, 0.2091], ["N", 1.0, 0.3333, 0.2091], ["H", 0.3333, 1.0, 0.2285], ["H", 0.1667, 0.1667, 0.2285], ["H", 0.3333, 0.5, 0.2285], ["H", 0.5, 0.8333, 0.2285], ["H", 0.6667, 0.6667, 0.2285], ["H", 0.6667, 0.1667, 0.2285], ["H", 0.8333, 0.5, 0.2285], ["H", 0.0, 0.8333, 0.2285], ["H", 1.0, 0.3333, 0.2285], ["O", 0.9383, 0.3242, 0.6817], ["Sr", 0.7554, 0.619, 0.6421], ["O", 0.9531, 0.4794, 0.8671], ["O", 0.138, 0.3171, 0.9103], ["O", 0.8309, 0.543, 0.7417], ["O", 0.6133, 0.5774, 0.9118], ["O", 0.4166, 0.9291, 0.8596], ["O", 0.3061, 0.1921, 0.6641], ["Sr", 0.9671, 0.273, 0.5916], ["O", 0.6495, 0.3349, 0.9619], ["O", 0.9022, 0.741, 0.8388], ["O", 0.2737, 0.4555, 0.7829], ["O", 0.9428, 0.8921, 0.6487], ["Sc", 0.6763, 0.5157, 0.9431], ["Sr", 0.6235, 0.9536, 0.8794], ["Sr", 0.0788, 0.9746, 0.8228], ["O", 0.776, 0.2467, 0.7377], ["Sr", 0.5853, 0.4471, 0.7601], ["Sr", 0.6226, 0.7149, 0.7029], ["O", 0.3352, 0.1752, 0.5686], ["O", 0.4122, 0.2217, 0.8986], ["Sr", 0.0884, 0.7404, 0.9482], ["O", 0.1563, 0.1327, 0.8611], ["O", 0.9493, 0.4524, 0.5681], ["Sr", 0.0715, 0.6917, 0.724], ["Sr", 0.7386, 0.2115, 0.6488], ["Sc", 0.5394, 0.651, 0.5822], ["O", 0.9947, 0.1917, 0.9752], ["O", 0.1544, 0.8129, 0.5699], ["O", 0.3375, 0.2219, 0.8071], ["O", 0.7749, 0.0826, 0.617], ["Sc", 0.4438, 0.6172, 0.8631], ["Sc", 0.1773, 0.5221, 0.8046], ["Sr", 0.3478, 0.9869, 0.6636], ["O", 0.4325, 0.2096, 0.7417], ["Sc", 0.4888, 0.3016, 0.6448], ["Sr", 0.4298, 0.4544, 0.8159], ["O", 0.6014, 0.7108, 0.6171], ["Sr", 0.3864, 0.54, 0.6429], ["O", 0.5252, 0.4799, 0.5664], ["Sc", 0.7298, 0.752, 0.8292], ["O", 0.2713, 0.7781, 0.6302], ["Sr", 0.8599, 0.7826, 0.7608], ["O", 0.8778, 0.8471, 0.7121], ["Sc", 0.8118, 0.1226, 0.8197], ["O", 0.8775, 0.0124, 0.7645], ["O", 0.608, 0.0299, 0.8059], ["Sr", 0.2095, 0.7113, 0.8762], ["Sr", 0.8424, 0.5005, 0.8243], ["O", 0.8452, 0.9621, 0.8196], ["Sr", 0.8462, 0.0642, 0.724], ["O", 0.4168, 0.7063, 0.8928], ["Sr", 0.0998, 0.5588, 0.6568], ["Sr", 0.523, 0.0544, 0.7256], ["O", 0.0819, 0.7555, 0.9058], ["Sr", 0.5502, 0.1771, 0.9281], ["Sr", 0.7689, 0.3892, 0.7011], ["O", 0.1724, 0.9018, 0.6968], ["O", 0.4173, 0.3722, 0.6166], ["O", 0.3905, 0.6933, 0.5695], ["Sc", 0.983, 0.8329, 0.6821], ["Sr", 0.3907, 0.1285, 0.8509], ["O", 0.552, 0.489, 0.6685], ["O", 0.0017, 0.302, 0.8102], ["Sr", 0.4768, 0.1435, 0.7867], ["Sc", 0.4408, 0.8705, 0.8243], ["O", 0.2964, 0.9329, 0.8132], ["Sc", 0.2747, 0.2906, 0.5886], ["O", 0.3441, 0.7295, 0.7944], ["O", 0.7318, 0.1645, 0.9075], ["O", 0.1939, 0.3804, 0.5675], ["O", 0.6992, 0.3907, 0.6311], ["Sr", 0.2365, 0.9835, 0.6013], ["Sr", 0.0684, 0.3241, 0.8592], ["O", 0.7187, 0.3641, 0.7869], ["O", 0.113, 0.1265, 0.6052], ["Sr", 0.5262, 0.932, 0.6045], ["O", 0.0867, 0.4942, 0.735], ["Sc", 0.8703, 0.4116, 0.7616], ["O", 0.6313, 0.331, 0.8575], ["O", 0.929, 0.6303, 0.6782], ["O", 0.841, 0.6636, 0.9626], ["O", 0.6978, 0.8138, 0.5659], ["Sr", 0.3771, 0.3436, 0.7031], ["Sc", 0.56, 0.425, 0.8842], ["Sr", 0.1057, 0.2146, 0.7761], ["O", 0.3677, 0.4188, 0.8781], ["O", 0.5069, 0.5065, 0.9617], ["O", 0.7186, 0.4176, 0.9075], ["O", 0.0875, 0.899, 0.7747], ["Sc", 0.7727, 0.313, 0.879], ["O", 0.6617, 0.6594, 0.7946], ["Sc", 0.1998, 0.8013, 0.7835], ["O", 0.5648, 0.7923, 0.8405], ["Sr", 0.8538, 0.9333, 0.6031], ["Sr", 0.3827, 0.5351, 0.9245], ["O", 0.045, 0.5871, 0.7897], ["Sr", 0.3444, 0.6317, 0.7484], ["Sr", 0.5824, 0.2902, 0.5883], ["O", 0.4988, 0.5466, 0.7314], ["O", 0.1386, 0.4243, 0.6249], ["O", 0.2867, 0.8513, 0.7488], ["Sr", 0.1713, 0.6214, 0.5907], ["O", 0.9365, 0.1066, 0.5583], ["O", 0.0394, 0.5079, 0.9638], ["Sr", 0.872, 0.6627, 0.8845], ["O", 0.2562, 0.4963, 0.6852], ["O", 0.4671, 0.1198, 0.6247], ["Sc", 0.2358, 0.2284, 0.8926], ["O", 0.5722, 0.1587, 0.6832], ["Sr", 0.0953, 0.1739, 0.6484], ["Sc", 0.0935, 0.3767, 0.7072], ["Sr", 0.193, 0.0321, 0.7351], ["O", 0.1737, 0.9988, 0.9778], ["O", 0.804, 0.1711, 0.855], ["O", 0.1214, 0.2241, 0.7224], ["O", 0.3648, 0.8382, 0.9745], ["O", 0.5935, 0.874, 0.7306], ["O", 0.2659, 0.5462, 0.8403], ["Sr", 0.954, 0.2988, 0.9365], ["O", 0.6107, 0.5831, 0.8544], ["Sr", 0.6388, 0.8736, 0.7774], ["O", 0.5358, 0.0615, 0.5683]]}, "structure_after_r2scan": {"lattice_angstrom": [[9.567, 5.524, 0.0], [-9.567, 5.524, 0.0], [0.0, 0.0, 52.734]], "sites_fractional": [["Ga", 0.9957, 0.4937, 0.5348], ["Ga", 0.1668, 0.8324, 0.5357], ["Ga", 0.991, 0.0172, 0.5331], ["Ga", 0.1712, 0.3418, 0.5334], ["Ga", 0.3426, 0.6705, 0.5349], ["Ga", 0.3303, 0.1621, 0.5342], ["Ga", 0.5033, 0.4945, 0.5323], ["Ga", 0.668, 0.8318, 0.5328], ["Ga", 0.5048, 0.0072, 0.5357], ["Ga", 0.6712, 0.3316, 0.5248], ["Ga", 0.8344, 0.6727, 0.5265], ["Ga", 0.846, 0.158, 0.5317], ["N", 0.1672, 0.6633, 0.5224], ["N", 0.3335, 0.9985, 0.5214], ["N", 0.1683, 0.1709, 0.521], ["N", 0.3413, 0.5046, 0.5203], ["N", 0.5033, 0.8394, 0.5214], ["N", 0.4998, 0.3264, 0.5197], ["N", 0.6645, 0.6634, 0.519], ["N", 0.8239, 0.9892, 0.5167], ["N", 0.678, 0.1672, 0.5204], ["N", 0.8361, 0.5049, 0.5194], ["N", 0.0017, 0.8439, 0.5222], ["N", 0.0021, 0.3338, 0.5199], ["Ga", 0.1678, 0.6663, 0.4847], ["Ga", 0.3337, 0.9997, 0.4843], ["Ga", 0.167, 0.1678, 0.4837], ["Ga", 0.3337, 0.5013, 0.4836], ["Ga", 0.5002, 0.8343, 0.4842], ["Ga", 0.4973, 0.3322, 0.4824], ["Ga", 0.6647, 0.6669, 0.4823], ["Ga", 0.832, 0.9982, 0.4815], ["Ga", 0.6678, 0.1628, 0.4827], ["Ga", 0.8361, 0.5014, 0.4817], ["Ga", 0.0033, 0.8379, 0.4835], ["Ga", 0.0008, 0.3336, 0.4833], ["N", 0.0, 0.5, 0.4707], ["N", 0.1667, 0.8333, 0.4707], ["N", 0.0, 0.0, 0.4707], ["N", 0.1667, 0.3333, 0.4707], ["N", 0.3333, 0.6667, 0.4707], ["N", 0.3333, 0.1667, 0.4707], ["N", 0.5, 0.5, 0.4707], ["N", 0.6667, 0.8333, 0.4707], ["N", 0.5, 0.0, 0.4707], ["N", 0.6667, 0.3333, 0.4707], ["N", 0.8333, 0.6667, 0.4707], ["N", 0.8333, 0.1667, 0.4707], ["Ga", 0.0, 0.5, 0.4336], ["Ga", 0.1667, 0.8333, 0.4336], ["Ga", 0.0, 0.0, 0.4336], ["Ga", 0.1667, 0.3333, 0.4336], ["Ga", 0.3333, 0.6667, 0.4336], ["Ga", 0.3333, 0.1667, 0.4336], ["Ga", 0.5, 0.5, 0.4336], ["Ga", 0.6667, 0.8333, 0.4336], ["Ga", 0.5, 0.0, 0.4336], ["Ga", 0.6667, 0.3333, 0.4336], ["Ga", 0.8333, 0.6667, 0.4336], ["Ga", 0.8333, 0.1667, 0.4336], ["N", 0.1667, 0.6667, 0.4214], ["N", 0.3333, 1.0, 0.4214], ["N", 0.1667, 0.1667, 0.4214], ["N", 0.3333, 0.5, 0.4214], ["N", 0.5, 0.8333, 0.4214], ["N", 0.5, 0.3333, 0.4214], ["N", 0.6667, 0.6667, 0.4214], ["N", 0.8333, 1.0, 0.4214], ["N", 0.6667, 0.1667, 0.4214], ["N", 0.8333, 0.5, 0.4214], ["N", 0.0, 0.8333, 0.4214], ["N", 1.0, 0.3333, 0.4214], ["Ga", 0.1667, 0.6667, 0.3843], ["Ga", 0.3333, 1.0, 0.3843], ["Ga", 0.1667, 0.1667, 0.3843], ["Ga", 0.3333, 0.5, 0.3843], ["Ga", 0.5, 0.8333, 0.3843], ["Ga", 0.5, 0.3333, 0.3843], ["Ga", 0.6667, 0.6667, 0.3843], ["Ga", 0.8333, 1.0, 0.3843], ["Ga", 0.6667, 0.1667, 0.3843], ["Ga", 0.8333, 0.5, 0.3843], ["Ga", 0.0, 0.8333, 0.3843], ["Ga", 1.0, 0.3333, 0.3843], ["N", 0.0, 0.5, 0.3722], ["N", 0.1667, 0.8333, 0.3722], ["N", 0.0, 0.0, 0.3722], ["N", 0.1667, 0.3333, 0.3722], ["N", 0.3333, 0.6667, 0.3722], ["N", 0.3333, 0.1667, 0.3722], ["N", 0.5, 0.5, 0.3722], ["N", 0.6667, 0.8333, 0.3722], ["N", 0.5, 0.0, 0.3722], ["N", 0.6667, 0.3333, 0.3722], ["N", 0.8333, 0.6667, 0.3722], ["N", 0.8333, 0.1667, 0.3722], ["Ga", 0.0, 0.5, 0.3351], ["Ga", 0.1667, 0.8333, 0.3351], ["Ga", 0.0, 0.0, 0.3351], ["Ga", 0.1667, 0.3333, 0.3351], ["Ga", 0.3333, 0.6667, 0.3351], ["Ga", 0.3333, 0.1667, 0.3351], ["Ga", 0.5, 0.5, 0.3351], ["Ga", 0.6667, 0.8333, 0.3351], ["Ga", 0.5, 0.0, 0.3351], ["Ga", 0.6667, 0.3333, 0.3351], ["Ga", 0.8333, 0.6667, 0.3351], ["Ga", 0.8333, 0.1667, 0.3351], ["N", 0.1667, 0.6667, 0.3229], ["N", 0.3333, 1.0, 0.3229], ["N", 0.1667, 0.1667, 0.3229], ["N", 0.3333, 0.5, 0.3229], ["N", 0.5, 0.8333, 0.3229], ["N", 0.5, 0.3333, 0.3229], ["N", 0.6667, 0.6667, 0.3229], ["N", 0.8333, 1.0, 0.3229], ["N", 0.6667, 0.1667, 0.3229], ["N", 0.8333, 0.5, 0.3229], ["N", 0.0, 0.8333, 0.3229], ["N", 1.0, 0.3333, 0.3229], ["H", 0.3333, 1.0, 0.3036], ["H", 0.1667, 0.1667, 0.3036], ["H", 0.3333, 0.5, 0.3036], ["H", 0.5, 0.8333, 0.3036], ["H", 0.6667, 0.6667, 0.3036], ["H", 0.6667, 0.1667, 0.3036], ["H", 0.8333, 0.5, 0.3036], ["H", 0.0, 0.8333, 0.3036], ["H", 1.0, 0.3333, 0.3036], ["Ga", 0.001, 0.5039, 0.9974], ["Ga", 0.1749, 0.8528, 0.0022], ["Ga", 0.0196, 0.0036, 0.9986], ["Ga", 0.1417, 0.3237, 0.9992], ["Ga", 0.3277, 0.6848, 0.9988], ["Ga", 0.3187, 0.153, 0.0009], ["Ga", 0.4894, 0.4946, 0.997], ["Ga", 0.6707, 0.828, 0.0069], ["Ga", 0.4871, 0.9793, 0.9994], ["Ga", 0.6601, 0.3285, 0.9956], ["Ga", 0.831, 0.6617, 0.9978], ["Ga", 0.852, 0.1699, 0.9992], ["N", 0.1607, 0.6743, 0.0123], ["N", 0.3442, 0.0065, 0.0148], ["N", 0.1665, 0.1746, 0.0132], ["N", 0.3202, 0.5021, 0.008], ["N", 0.5057, 0.8284, 0.0139], ["N", 0.4912, 0.3266, 0.01], ["N", 0.6623, 0.657, 0.0118], ["N", 0.8408, 0.9959, 0.0109], ["N", 0.6666, 0.1565, 0.0071], ["N", 0.8273, 0.4935, 0.0103], ["N", 0.9929, 0.8275, 0.0126], ["N", 0.9939, 0.3419, 0.0143], ["Ga", 0.1646, 0.6665, 0.0489], ["Ga", 0.3347, 0.001, 0.0506], ["Ga", 0.167, 0.1682, 0.0497], ["Ga", 0.331, 0.5002, 0.0473], ["Ga", 0.499, 0.8328, 0.0504], ["Ga", 0.4992, 0.3322, 0.0477], ["Ga", 0.6666, 0.6627, 0.0493], ["Ga", 0.8365, 0.0016, 0.0493], ["Ga", 0.6667, 0.166, 0.0471], ["Ga", 0.8332, 0.4986, 0.0475], ["Ga", 0.998, 0.8317, 0.0491], ["Ga", 0.0, 0.3358, 0.0499], ["N", 0.0, 0.5, 0.0614], ["N", 0.1667, 0.8333, 0.0614], ["N", 0.0, 0.0, 0.0614], ["N", 0.1667, 0.3333, 0.0614], ["N", 0.3333, 0.6667, 0.0614], ["N", 0.3333, 0.1667, 0.0614], ["N", 0.5, 0.5, 0.0614], ["N", 0.6667, 0.8333, 0.0614], ["N", 0.5, 0.0, 0.0614], ["N", 0.6667, 0.3333, 0.0614], ["N", 0.8333, 0.6667, 0.0614], ["N", 0.8333, 0.1667, 0.0614], ["Ga", 0.0, 0.5, 0.0985], ["Ga", 0.1667, 0.8333, 0.0985], ["Ga", 0.0, 0.0, 0.0985], ["Ga", 0.1667, 0.3333, 0.0985], ["Ga", 0.3333, 0.6667, 0.0985], ["Ga", 0.3333, 0.1667, 0.0985], ["Ga", 0.5, 0.5, 0.0985], ["Ga", 0.6667, 0.8333, 0.0985], ["Ga", 0.5, 0.0, 0.0985], ["Ga", 0.6667, 0.3333, 0.0985], ["Ga", 0.8333, 0.6667, 0.0985], ["Ga", 0.8333, 0.1667, 0.0985], ["N", 0.1667, 0.6667, 0.1106], ["N", 0.3333, 1.0, 0.1106], ["N", 0.1667, 0.1667, 0.1106], ["N", 0.3333, 0.5, 0.1106], ["N", 0.5, 0.8333, 0.1106], ["N", 0.5, 0.3333, 0.1106], ["N", 0.6667, 0.6667, 0.1106], ["N", 0.8333, 1.0, 0.1106], ["N", 0.6667, 0.1667, 0.1106], ["N", 0.8333, 0.5, 0.1106], ["N", 0.0, 0.8333, 0.1106], ["N", 1.0, 0.3333, 0.1106], ["Ga", 0.1667, 0.6667, 0.1478], ["Ga", 0.3333, 1.0, 0.1478], ["Ga", 0.1667, 0.1667, 0.1478], ["Ga", 0.3333, 0.5, 0.1478], ["Ga", 0.5, 0.8333, 0.1478], ["Ga", 0.5, 0.3333, 0.1478], ["Ga", 0.6667, 0.6667, 0.1478], ["Ga", 0.8333, 1.0, 0.1478], ["Ga", 0.6667, 0.1667, 0.1478], ["Ga", 0.8333, 0.5, 0.1478], ["Ga", 0.0, 0.8333, 0.1478], ["Ga", 1.0, 0.3333, 0.1478], ["N", 0.0, 0.5, 0.1599], ["N", 0.1667, 0.8333, 0.1599], ["N", 0.0, 0.0, 0.1599], ["N", 0.1667, 0.3333, 0.1599], ["N", 0.3333, 0.6667, 0.1599], ["N", 0.3333, 0.1667, 0.1599], ["N", 0.5, 0.5, 0.1599], ["N", 0.6667, 0.8333, 0.1599], ["N", 0.5, 0.0, 0.1599], ["N", 0.6667, 0.3333, 0.1599], ["N", 0.8333, 0.6667, 0.1599], ["N", 0.8333, 0.1667, 0.1599], ["Ga", 0.0, 0.5, 0.197], ["Ga", 0.1667, 0.8333, 0.197], ["Ga", 0.0, 0.0, 0.197], ["Ga", 0.1667, 0.3333, 0.197], ["Ga", 0.3333, 0.6667, 0.197], ["Ga", 0.3333, 0.1667, 0.197], ["Ga", 0.5, 0.5, 0.197], ["Ga", 0.6667, 0.8333, 0.197], ["Ga", 0.5, 0.0, 0.197], ["Ga", 0.6667, 0.3333, 0.197], ["Ga", 0.8333, 0.6667, 0.197], ["Ga", 0.8333, 0.1667, 0.197], ["N", 0.1667, 0.6667, 0.2091], ["N", 0.3333, 1.0, 0.2091], ["N", 0.1667, 0.1667, 0.2091], ["N", 0.3333, 0.5, 0.2091], ["N", 0.5, 0.8333, 0.2091], ["N", 0.5, 0.3333, 0.2091], ["N", 0.6667, 0.6667, 0.2091], ["N", 0.8333, 1.0, 0.2091], ["N", 0.6667, 0.1667, 0.2091], ["N", 0.8333, 0.5, 0.2091], ["N", 0.0, 0.8333, 0.2091], ["N", 1.0, 0.3333, 0.2091], ["H", 0.3333, 1.0, 0.2285], ["H", 0.1667, 0.1667, 0.2285], ["H", 0.3333, 0.5, 0.2285], ["H", 0.5, 0.8333, 0.2285], ["H", 0.6667, 0.6667, 0.2285], ["H", 0.6667, 0.1667, 0.2285], ["H", 0.8333, 0.5, 0.2285], ["H", 0.0, 0.8333, 0.2285], ["H", 1.0, 0.3333, 0.2285], ["O", 0.9303, 0.3576, 0.6823], ["Sr", 0.745, 0.6405, 0.6436], ["O", 0.9706, 0.5225, 0.8682], ["O", 0.1592, 0.3477, 0.908], ["O", 0.8327, 0.5663, 0.7421], ["O", 0.5927, 0.5826, 0.915], ["O", 0.4469, 0.9693, 0.8594], ["O", 0.2997, 0.22, 0.6637], ["Sr", 0.9659, 0.2821, 0.592], ["O", 0.6437, 0.3333, 0.9612], ["O", 0.9188, 0.7651, 0.8384], ["O", 0.3127, 0.5009, 0.7835], ["O", 0.9267, 0.9134, 0.6514], ["Sc", 0.6707, 0.5212, 0.9428], ["Sr", 0.6854, 0.0141, 0.8685], ["Sr", 0.0816, 0.994, 0.823], ["O", 0.7766, 0.2663, 0.7382], ["Sr", 0.5612, 0.4555, 0.7637], ["Sr", 0.6384, 0.7426, 0.7062], ["O", 0.3313, 0.1803, 0.5688], ["O", 0.4272, 0.2564, 0.8966], ["Sr", 0.0885, 0.7539, 0.9479], ["O", 0.183, 0.1512, 0.8582], ["O", 0.9451, 0.4576, 0.5678], ["Sr", 0.0685, 0.71, 0.7233], ["Sr", 0.7356, 0.2367, 0.6496], ["Sc", 0.529, 0.6473, 0.5841], ["O", 0.9949, 0.2024, 0.9741], ["O", 0.1493, 0.8181, 0.5695], ["O", 0.3776, 0.2741, 0.8009], ["O", 0.7671, 0.1016, 0.6172], ["Sc", 0.453, 0.6531, 0.8642], ["Sc", 0.1981, 0.5597, 0.8037], ["Sr", 0.3442, 0.0155, 0.6632], ["O", 0.4393, 0.233, 0.7389], ["Sc", 0.4761, 0.3309, 0.6431], ["Sr", 0.4482, 0.4857, 0.8201], ["O", 0.5893, 0.7364, 0.6178], ["Sr", 0.3722, 0.5657, 0.6445], ["O", 0.5299, 0.4855, 0.5664], ["Sc", 0.745, 0.7807, 0.8327], ["O", 0.2691, 0.8, 0.6288], ["Sr", 0.8621, 0.7845, 0.7638], ["O", 0.8915, 0.8766, 0.7172], ["Sc", 0.8407, 0.1502, 0.8134], ["O", 0.8737, 0.0637, 0.7786], ["O", 0.6183, 0.0479, 0.8073], ["Sr", 0.2267, 0.7552, 0.8762], ["Sr", 0.8577, 0.5263, 0.8234], ["O", 0.8497, 0.9955, 0.8323], ["Sr", 0.8532, 0.0887, 0.7348], ["O", 0.4026, 0.7151, 0.8942], ["Sr", 0.0837, 0.5788, 0.6582], ["Sr", 0.525, 0.068, 0.7253], ["O", 0.0956, 0.7921, 0.9066], ["Sr", 0.5659, 0.1971, 0.9228], ["Sr", 0.7511, 0.4044, 0.7031], ["O", 0.1668, 0.9182, 0.6951], ["O", 0.4118, 0.4138, 0.6154], ["O", 0.3838, 0.6904, 0.5697], ["Sc", 0.9745, 0.8552, 0.6841], ["Sr", 0.4159, 0.165, 0.8487], ["O", 0.5385, 0.5101, 0.668], ["O", 0.0429, 0.3399, 0.8093], ["Sr", 0.5046, 0.1679, 0.7855], ["Sc", 0.4424, 0.8937, 0.8246], ["O", 0.3058, 0.9645, 0.813], ["Sc", 0.272, 0.2968, 0.5891], ["O", 0.3552, 0.7663, 0.7918], ["O", 0.7608, 0.1994, 0.9025], ["O", 0.1894, 0.3809, 0.5673], ["O", 0.6866, 0.4115, 0.6312], ["Sr", 0.2279, 0.9878, 0.6015], ["Sr", 0.0803, 0.3709, 0.8572], ["O", 0.7302, 0.3868, 0.7868], ["O", 0.108, 0.1394, 0.6064], ["Sr", 0.5187, 0.9358, 0.6055], ["O", 0.0788, 0.5112, 0.7367], ["Sc", 0.8781, 0.4372, 0.7609], ["O", 0.6498, 0.3842, 0.8561], ["O", 0.9095, 0.6515, 0.6794], ["O", 0.8388, 0.6689, 0.963], ["O", 0.69, 0.809, 0.5667], ["Sr", 0.3724, 0.3676, 0.7036], ["Sc", 0.5729, 0.4618, 0.8844], ["Sr", 0.1557, 0.2606, 0.778], ["O", 0.3829, 0.4417, 0.8687], ["O", 0.5032, 0.5109, 0.9632], ["O", 0.7263, 0.4456, 0.9076], ["O", 0.0935, 0.9291, 0.7747], ["Sc", 0.7895, 0.3528, 0.8763], ["O", 0.68, 0.6813, 0.798], ["Sc", 0.2091, 0.8321, 0.7828], ["O", 0.5587, 0.7995, 0.8364], ["Sr", 0.841, 0.9456, 0.604], ["Sr", 0.3785, 0.5595, 0.9275], ["O", 0.0581, 0.6191, 0.7889], ["Sr", 0.3456, 0.6558, 0.7468], ["Sr", 0.5832, 0.2964, 0.5886], ["O", 0.5004, 0.5661, 0.7321], ["O", 0.1206, 0.4431, 0.6262], ["O", 0.2857, 0.8747, 0.7467], ["Sr", 0.1653, 0.6299, 0.5914], ["O", 0.9307, 0.1055, 0.559], ["O", 0.0482, 0.5165, 0.964], ["Sr", 0.8891, 0.6917, 0.8836], ["O", 0.2423, 0.5241, 0.6872], ["O", 0.4499, 0.1455, 0.6236], ["Sc", 0.2557, 0.2628, 0.8882], ["O", 0.5678, 0.1657, 0.6831], ["Sr", 0.0813, 0.1879, 0.6493], ["Sc", 0.0797, 0.3948, 0.7085], ["Sr", 0.1967, 0.0499, 0.7344], ["O", 0.1722, 0.998, 0.9779], ["O", 0.8238, 0.2386, 0.8479], ["O", 0.1189, 0.2486, 0.7244], ["O", 0.3583, 0.8369, 0.9753], ["O", 0.6034, 0.8915, 0.7351], ["O", 0.2711, 0.5978, 0.8402], ["Sr", 0.9678, 0.3146, 0.9337], ["O", 0.6467, 0.6506, 0.8625], ["Sr", 0.6199, 0.8649, 0.7826], ["O", 0.534, 0.0652, 0.5683]]}, "definitions": "The barrier for holes is the channel's valence edge less the insulator's, and that for electrons is the insulator's conduction edge less the channel's. By our own rule, the glass's valence edge passes over one filled level for every 20 anions, which in oxides usually puts it 0.2 to 0.7 eV under the highest, and with nitrogen can put it further. Its conduction edge passes over up to as many empty levels that are spread over fewer than ten atoms.", "run_times": ["r²SCAN and HSE06 on the channel's crystal (4 atoms): 11 s on 16 vCPUs (Intel Xeon).", "melt, quench and vibrations of the glass with PET-MAD, 6 runs (101 atoms): 1,729 to 1,789 s each on 4 vCPUs (AMD EPYC).", "r²SCAN relaxation of the glass in the DFT code, 6 runs (101 atoms): 144 to 519 s each on 16 vCPUs (AMD EPYC, Intel Xeon).", "levels of the glass in the DFT code, once with HSE06 and twice with dielectric-dependent PBE0, 6 runs (101 atoms): 299 to 810 s each on 16 vCPUs (AMD EPYC, Intel Xeon).", "melt and quench of the insulator on the channel with PET-MAD, 10 runs (291 atoms): 1,248 to 2,898 s each on 16 vCPUs (AMD EPYC, Intel Xeon).", "r²SCAN relaxation of the stack in the DFT code, 10 runs (381 atoms): 662 to 1,728 s each on 16 vCPUs (Intel Xeon)."]}